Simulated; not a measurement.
{"series": "A free film of a compound in the phase tetragonal (P4₂/nmc) with (101) faces, 5 layers of cations thick, at its crystal's own lattice, with 3 × (HCl taken up) on each face of the cell", "what_changes": "the compound", "about": "These values are gathered from the members' own records, and the series may have further members that aren't given here. A pair of members is compared in the methods that have both. The methods disagree on it if two put it in opposite orders, each by more than any stated margin, and it's otherwise too close to tell if one is within that margin. Signs are counted likewise. A percentage is null where the mean size is within the margin. Agreement between methods doesn't show that they're right.", "quantities": [{"quantity": "the mean surface energy of its two faces, against free HCl at 0 K, in J/m²", "methods_and_checks": ["Single points, in VASP unless another code is named, on r²SCAN+rVV10 structures that the learned potential PET-MAD searched, at 0 K with static nuclei. One-shot HSE06 is HSE06's energy and levels on r²SCAN+rVV10's orbitals, without self-consistency. It hasn't been checked against measurements. A search with twice the effort, from another seed, found a lower form, by over 0.02 J/m², in 3 of 34 films with an ending or moved ions that keep their phase. The largest gain was 0.09 J/m², or 8% of their mean surface energy. The records give the forms so found, but a film with no such start may have missed as much."], "members": [{"member": "HfO2", "note": "A film that we count as having left this phase is 0.14 J/m² lower in r²SCAN+rVV10. Any faces with which it leaves its phase are passed over, so its faces needn't be those that it has at other thicknesses. The bare film that its change counts from is only metastable, 0.09 J/m² over one that has left the phase, in r²SCAN+rVV10.", "r²SCAN+rVV10": -0.045, "r²SCAN": -0.1, "PBEsol": -0.141, "LDA": -0.289, "one-shot HSE06": -0.086}, {"member": "ZrO2", "r²SCAN+rVV10": -0.142, "r²SCAN": -0.189, "PBEsol": -0.199, "LDA": -0.31, "one-shot HSE06": -0.145}, {"member": "Hf0.5Zr0.5O2", "note": "A film that we count as having left this phase is 0.04 J/m² lower in r²SCAN+rVV10. The bare film that its change counts from is only metastable, 0.03 J/m² over one that has left the phase, in r²SCAN+rVV10.", "r²SCAN+rVV10": -0.123, "r²SCAN": -0.177, "PBEsol": -0.192, "LDA": -0.306, "one-shot HSE06": -0.147}], "agreement": {"margin": 0.02, "all methods": {"on_each_member's_sign": {"agree": 3, "disagree": 0}, "on_each_pair's_order": {"agree": 1, "disagree": 0, "too_close_to_tell": 2}}, "r²SCAN against r²SCAN+rVV10": {"on_each_member's_sign": {"agree": 3, "disagree": 0}, "on_each_pair's_order": {"agree": 2, "disagree": 0, "too_close_to_tell": 1}, "mean_difference": -0.052, "mean_absolute_difference_as_percent_of_the_mean_size": 50.3, "mean_absolute_difference_in_changes_between_members_as_percent_of_their_mean_size": 8.2}, "PBEsol against r²SCAN+rVV10": {"on_each_member's_sign": {"agree": 3, "disagree": 0}, "on_each_pair's_order": {"agree": 2, "disagree": 0, "too_close_to_tell": 1}, "mean_difference": -0.074, "mean_absolute_difference_as_percent_of_the_mean_size": 71.6, "mean_absolute_difference_in_changes_between_members_as_percent_of_their_mean_size": 40.2}, "LDA against r²SCAN+rVV10": {"on_each_member's_sign": {"agree": 3, "disagree": 0}, "on_each_pair's_order": {"agree": 1, "disagree": 0, "too_close_to_tell": 2}, "mean_difference": -0.198, "mean_absolute_difference_as_percent_of_the_mean_size": 191.9, "mean_absolute_difference_in_changes_between_members_as_percent_of_their_mean_size": 78.4}, "one-shot HSE06 against r²SCAN+rVV10": {"on_each_member's_sign": {"agree": 3, "disagree": 0}, "on_each_pair's_order": {"agree": 2, "disagree": 0, "too_close_to_tell": 1}, "mean_difference": -0.0227, "mean_absolute_difference_as_percent_of_the_mean_size": 21.9, "mean_absolute_difference_in_changes_between_members_as_percent_of_their_mean_size": 39.2}}}, {"quantity": "the film's energy over the compound's usual crystal, against free HCl at 0 K, in meV per cation", "methods_and_checks": ["Single points, in VASP unless another code is named, on r²SCAN+rVV10 structures that the learned potential PET-MAD searched, at 0 K with static nuclei. One-shot HSE06 is HSE06's energy and levels on r²SCAN+rVV10's orbitals, without self-consistency. It hasn't been checked against measurements. A search with twice the effort, from another seed, found a lower form, by over 0.02 J/m², in 3 of 34 films with an ending or moved ions that keep their phase. The largest gain was 0.09 J/m², or 8% of their mean surface energy. The records give the forms so found, but a film with no such start may have missed as much."], "members": [{"member": "HfO2", "note": "A film that we count as having left this phase is 0.14 J/m² lower in r²SCAN+rVV10. Any faces with which it leaves its phase are passed over, so its faces needn't be those that it has at other thicknesses. The bare film that its change counts from is only metastable, 0.09 J/m² over one that has left the phase, in r²SCAN+rVV10.", "r²SCAN+rVV10": 115.3, "r²SCAN": 119.5, "PBEsol": 95.4, "LDA": 34.0, "one-shot HSE06": 131.4}, {"member": "ZrO2", "r²SCAN+rVV10": 20.7, "r²SCAN": 26.2, "PBEsol": 22.3, "LDA": -33.3, "one-shot HSE06": 55.6}, {"member": "Hf0.5Zr0.5O2", "note": "A film that we count as having left this phase is 0.04 J/m² lower in r²SCAN+rVV10. The bare film that its change counts from is only metastable, 0.03 J/m² over one that has left the phase, in r²SCAN+rVV10.", "r²SCAN+rVV10": 60.3, "r²SCAN": 64.4, "PBEsol": 52.7, "LDA": -1.5, "one-shot HSE06": 84.5}], "agreement": {"margin": 3.0, "all methods": {"on_each_member's_sign": {"agree": 1, "disagree": 1, "too_close_to_tell": 1}, "on_each_pair's_order": {"agree": 3, "disagree": 0}}, "r²SCAN against r²SCAN+rVV10": {"on_each_member's_sign": {"agree": 3, "disagree": 0}, "on_each_pair's_order": {"agree": 3, "disagree": 0}, "mean_difference": 4.6, "mean_absolute_difference_as_percent_of_the_mean_size": 7.0, "mean_absolute_difference_in_changes_between_members_as_percent_of_their_mean_size": 1.5}, "PBEsol against r²SCAN+rVV10": {"on_each_member's_sign": {"agree": 3, "disagree": 0}, "on_each_pair's_order": {"agree": 3, "disagree": 0}, "mean_difference": -8.63, "mean_absolute_difference_as_percent_of_the_mean_size": 14.8, "mean_absolute_difference_in_changes_between_members_as_percent_of_their_mean_size": 22.7}, "LDA against r²SCAN+rVV10": {"on_each_member's_sign": {"agree": 1, "disagree": 1, "too_close_to_tell": 1}, "on_each_pair's_order": {"agree": 3, "disagree": 0}, "mean_difference": -65.7, "mean_absolute_difference_as_percent_of_the_mean_size": 100.4, "mean_absolute_difference_in_changes_between_members_as_percent_of_their_mean_size": 28.9}, "one-shot HSE06 against r²SCAN+rVV10": {"on_each_member's_sign": {"agree": 3, "disagree": 0}, "on_each_pair's_order": {"agree": 3, "disagree": 0}, "mean_difference": 25.1, "mean_absolute_difference_as_percent_of_the_mean_size": 38.3, "mean_absolute_difference_in_changes_between_members_as_percent_of_their_mean_size": 19.9}}}, {"quantity": "the film's gap, in eV", "methods_and_checks": ["Single points, in VASP unless another code is named, on r²SCAN+rVV10 structures that the learned potential PET-MAD searched, at 0 K with static nuclei. One-shot HSE06 is HSE06's energy and levels on r²SCAN+rVV10's orbitals, without self-consistency. The crystals' ionisation energies in HSE06, one-shot or self-consistent, against 9 from photoemission on oxides and GaN: 7% off on average (our mark is 10%), and 3 are too large in size; the changes between them are 71% off (mark 50%), and 24 of 27 go the right way. This missed our marks. A search with twice the effort, from another seed, found a lower form, by over 0.02 J/m², in 3 of 34 films with an ending or moved ions that keep their phase. The largest gain was 0.09 J/m², or 8% of their mean surface energy. The records give the forms so found, but a film with no such start may have missed as much. With hydrogen on the faces, the levels depend on which of several nearly tied arrangements is lowest. In 33 of our first 94 watered films with several forms, those within 0.1 eV of each other differed by over 0.5 eV in the vacuum's step, and by up to 1.9 eV, or 30% of an ionisation energy. One-shot gaps are wider than self-consistent ones by 10% in TiO2, 32% in CeO2, and within 5% of them in our other compounds that had both."], "members": [{"member": "HfO2", "note": "A film that we count as having left this phase is 0.14 J/m² lower in r²SCAN+rVV10. Any faces with which it leaves its phase are passed over, so its faces needn't be those that it has at other thicknesses. The bare film that its change counts from is only metastable, 0.09 J/m² over one that has left the phase, in r²SCAN+rVV10.", "r²SCAN+rVV10": 4.25, "one-shot HSE06": 5.41}, {"member": "ZrO2", "r²SCAN+rVV10": 3.9, "one-shot HSE06": 5.02}, {"member": "Hf0.5Zr0.5O2", "note": "A film that we count as having left this phase is 0.04 J/m² lower in r²SCAN+rVV10. The bare film that its change counts from is only metastable, 0.03 J/m² over one that has left the phase, in r²SCAN+rVV10.", "r²SCAN+rVV10": 4.03, "one-shot HSE06": 5.17}], "agreement": {"margin": 0.05, "one-shot HSE06 against r²SCAN+rVV10": {"on_each_member's_sign": {"agree": 3, "disagree": 0}, "on_each_pair's_order": {"agree": 3, "disagree": 0}, "mean_difference": 1.14, "mean_absolute_difference_as_percent_of_the_mean_size": 28.1, "mean_absolute_difference_in_changes_between_members_as_percent_of_their_mean_size": 11.4}}}, {"quantity": "the crystal's ionisation energy through the film's faces, as their mean, in eV", "methods_and_checks": ["Single points, in VASP unless another code is named, on r²SCAN+rVV10 structures that the learned potential PET-MAD searched, at 0 K with static nuclei. One-shot HSE06 is HSE06's energy and levels on r²SCAN+rVV10's orbitals, without self-consistency. The crystals' ionisation energies in HSE06, one-shot or self-consistent, against 9 from photoemission on oxides and GaN: 7% off on average (our mark is 10%), and 3 are too large in size; the changes between them are 71% off (mark 50%), and 24 of 27 go the right way. This missed our marks. A search with twice the effort, from another seed, found a lower form, by over 0.02 J/m², in 3 of 34 films with an ending or moved ions that keep their phase. The largest gain was 0.09 J/m², or 8% of their mean surface energy. The records give the forms so found, but a film with no such start may have missed as much. With hydrogen on the faces, the levels depend on which of several nearly tied arrangements is lowest. In 33 of our first 94 watered films with several forms, those within 0.1 eV of each other differed by over 0.5 eV in the vacuum's step, and by up to 1.9 eV, or 30% of an ionisation energy. One-shot gaps are wider than self-consistent ones by 10% in TiO2, 32% in CeO2, and within 5% of them in our other compounds that had both."], "members": [{"member": "HfO2", "note": "A film that we count as having left this phase is 0.14 J/m² lower in r²SCAN+rVV10. Any faces with which it leaves its phase are passed over, so its faces needn't be those that it has at other thicknesses. The bare film that its change counts from is only metastable, 0.09 J/m² over one that has left the phase, in r²SCAN+rVV10.", "r²SCAN+rVV10": 8.93, "one-shot HSE06": 9.64}, {"member": "ZrO2", "r²SCAN+rVV10": 8.46, "one-shot HSE06": 9.18}, {"member": "Hf0.5Zr0.5O2", "note": "A film that we count as having left this phase is 0.04 J/m² lower in r²SCAN+rVV10. The bare film that its change counts from is only metastable, 0.03 J/m² over one that has left the phase, in r²SCAN+rVV10.", "r²SCAN+rVV10": 8.44, "one-shot HSE06": 9.14}], "agreement": {"margin": 0.05, "one-shot HSE06 against r²SCAN+rVV10": {"on_each_member's_sign": {"agree": 3, "disagree": 0}, "on_each_pair's_order": {"agree": 2, "disagree": 0, "too_close_to_tell": 1}, "mean_difference": 0.71, "mean_absolute_difference_as_percent_of_the_mean_size": 8.2, "mean_absolute_difference_in_changes_between_members_as_percent_of_their_mean_size": 4.1}}}, {"quantity": "the energy of the change from the bare film, against free HCl at 0 K, in eV for each (HCl taken up)", "methods_and_checks": ["Single points, in VASP unless another code is named, on r²SCAN+rVV10 structures that the learned potential PET-MAD searched, at 0 K with static nuclei. One-shot HSE06 is HSE06's energy and levels on r²SCAN+rVV10's orbitals, without self-consistency. It hasn't been checked against measurements. A search with twice the effort, from another seed, found a lower form, by over 0.02 J/m², in 3 of 34 films with an ending or moved ions that keep their phase. The largest gain was 0.09 J/m², or 8% of their mean surface energy. The records give the forms so found, but a film with no such start may have missed as much."], "members": [{"member": "HfO2", "note": "A film that we count as having left this phase is 0.14 J/m² lower in r²SCAN+rVV10. Any faces with which it leaves its phase are passed over, so its faces needn't be those that it has at other thicknesses. The bare film that its change counts from is only metastable, 0.09 J/m² over one that has left the phase, in r²SCAN+rVV10.", "r²SCAN+rVV10": -1.489, "r²SCAN": -1.317, "PBEsol": -1.286, "LDA": -1.642, "one-shot HSE06": -1.199}, {"member": "ZrO2", "r²SCAN+rVV10": -1.516, "r²SCAN": -1.35, "PBEsol": -1.315, "LDA": -1.628, "one-shot HSE06": -1.234}, {"member": "Hf0.5Zr0.5O2", "note": "A film that we count as having left this phase is 0.04 J/m² lower in r²SCAN+rVV10. The bare film that its change counts from is only metastable, 0.03 J/m² over one that has left the phase, in r²SCAN+rVV10.", "r²SCAN+rVV10": -1.529, "r²SCAN": -1.363, "PBEsol": -1.321, "LDA": -1.642, "one-shot HSE06": -1.245}], "agreement": {"margin": 0.03, "all methods": {"on_each_member's_sign": {"agree": 3, "disagree": 0}, "on_each_pair's_order": {"agree": 0, "disagree": 0, "too_close_to_tell": 3}}, "r²SCAN against r²SCAN+rVV10": {"on_each_member's_sign": {"agree": 3, "disagree": 0}, "on_each_pair's_order": {"agree": 1, "disagree": 0, "too_close_to_tell": 2}, "mean_difference": 0.168, "mean_absolute_difference_as_percent_of_the_mean_size": 11.1, "mean_absolute_difference_in_changes_between_members_as_percent_of_their_mean_size": null}, "PBEsol against r²SCAN+rVV10": {"on_each_member's_sign": {"agree": 3, "disagree": 0}, "on_each_pair's_order": {"agree": 1, "disagree": 0, "too_close_to_tell": 2}, "mean_difference": 0.204, "mean_absolute_difference_as_percent_of_the_mean_size": 13.5, "mean_absolute_difference_in_changes_between_members_as_percent_of_their_mean_size": null}, "LDA against r²SCAN+rVV10": {"on_each_member's_sign": {"agree": 3, "disagree": 0}, "on_each_pair's_order": {"agree": 0, "disagree": 0, "too_close_to_tell": 3}, "mean_difference": -0.126, "mean_absolute_difference_as_percent_of_the_mean_size": 8.3, "mean_absolute_difference_in_changes_between_members_as_percent_of_their_mean_size": null}, "one-shot HSE06 against r²SCAN+rVV10": {"on_each_member's_sign": {"agree": 3, "disagree": 0}, "on_each_pair's_order": {"agree": 1, "disagree": 0, "too_close_to_tell": 2}, "mean_difference": 0.285, "mean_absolute_difference_as_percent_of_the_mean_size": 18.9, "mean_absolute_difference_in_changes_between_members_as_percent_of_their_mean_size": null}}}, {"quantity": "the mean surface stress, in N/m", "methods_and_checks": ["Single points, in VASP unless another code is named, on r²SCAN+rVV10 structures that the learned potential PET-MAD searched, at 0 K with static nuclei. One-shot HSE06 is HSE06's energy and levels on r²SCAN+rVV10's orbitals, without self-consistency. It hasn't been checked against measurements. A search with twice the effort, from another seed, found a lower form, by over 0.02 J/m², in 3 of 34 films with an ending or moved ions that keep their phase. The largest gain was 0.09 J/m², or 8% of their mean surface energy. The records give the forms so found, but a film with no such start may have missed as much."], "members": [{"member": "HfO2", "note": "A film that we count as having left this phase is 0.14 J/m² lower in r²SCAN+rVV10. Any faces with which it leaves its phase are passed over, so its faces needn't be those that it has at other thicknesses. The bare film that its change counts from is only metastable, 0.09 J/m² over one that has left the phase, in r²SCAN+rVV10.", "r²SCAN+rVV10": -2.05}, {"member": "ZrO2", "r²SCAN+rVV10": 0.05}, {"member": "Hf0.5Zr0.5O2", "note": "A film that we count as having left this phase is 0.04 J/m² lower in r²SCAN+rVV10. The bare film that its change counts from is only metastable, 0.03 J/m² over one that has left the phase, in r²SCAN+rVV10.", "r²SCAN+rVV10": -0.12}]}]}